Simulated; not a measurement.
{"material": "amorphous Al₆₀Si₂₆Hf₁₄ oxide", "family": "amorphous high-κ oxides", "design": {"base": "Al", "second": "Si", "second_percent": 26, "third": "Hf", "third_percent": 14, "fourth": null, "fourth_percent": 0, "nitrogen": 0}, "nominal_atomic_percent": {"Al": 22.22, "Hf": 5.19, "O": 62.96, "Si": 9.63}, "method": "One cell of this glass, which learned potentials quenched from the melt and DFT then relaxed. One cell's values scatter about the glass's. Springs kept the hot anions from pairing. So fast a quench leaves more disorder than a real glass has, and the composition may really crystallise or unmix. VASP then calculated the cells in r²SCAN+rVV10 at one k-point, without spin. A cell counts as relaxed if no force is over 0.15 eV/Å. A learned potential proposes how the ions follow a strain or a field, and directions in which it slides are pinned. That can leave one cell's modulus a fifth too high. The moduli are Voigt's averages, an upper bound. Neighbours are counted within 1.32 times the cation's usual distance to its three nearest anions, and their means are over the cations. The mean bond length averages each kind of bond's median. The formation energy is from the elements' crystals and molecules, whose runs had their own cutoff and k-meshes, with no correction. The electrons' responses are plain r²SCAN's. The spectrum is of independent electrons on a finer mesh, with the empty bands raised by HSE06's shift. Tauc's line is fitted where α is 30,000 to 200,000 per cm, and no gap is given where it ends well below the cells' lowest transitions. The index is at 633 nm, from ε∞ in a finite field, with that spectrum's dispersion.", "check_against_measurements": {"summary": "Against measurements on dense films and bulk glasses of oxides and oxynitrides, this method's mean error, and its root-mean-square error in a change, were: density 1% low and 5% (45 cases); Young's modulus 18% low and 21% (29 cases); index 1% high and 3% (34 cases); dielectric constant κ 3% low and 37% (76 cases); Tauc gap 13% low and 23% (31 cases, and 1 with no value). Over amorphous materials of all sorts, they were 1% high and 2% for 50 bond lengths, and 1% high and 13% for 53 coordination numbers. No formation energy or thermal conductivity was compared.", "properties": {"density": {"bar": "met", "least_change_taken_as_resolved": "12%"}, "Young's modulus": {"bar": "missed, with an error in a change of 21% (23% among films), against a bar of 11% and 64% for predicting no change", "least_change_taken_as_resolved": "26%"}, "refractive index": {"bar": "missed, with an error in a change of 4.1% among films, against a bar of 3.5% and 19% for predicting no change", "least_change_taken_as_resolved": "7%"}, "dielectric constant κ": {"bar": "missed, with an error in a change of 37% (45% among films), against a bar of 15% and 90% for predicting no change", "least_change_taken_as_resolved": "57%"}, "Tauc gap": {"bar": "missed, with an error in a change of 23%, against a bar of 9% and 39% for predicting no change", "least_change_taken_as_resolved": "26%"}, "mean bond length": {"bar": "missed, with an error in a change of 2.7% among films, against a bar of 2% and 22% for predicting no change", "least_change_taken_as_resolved": "4%"}, "mean coordination number": {"bar": "missed, with an error in a change of 13% (15% among films), against a bar of 10% and 69% for predicting no change", "least_change_taken_as_resolved": "17%"}}}, "atoms_in_the_cell": {"Al": 22, "Hf": 6, "O": 63, "Si": 9}, "density_g_per_cm3": 4.147, "youngs_modulus_gpa": 118.721, "mean_coordination": 4.703, "mean_bond_length_angstrom": 1.836, "formation_energy_ev_per_atom": -3.227, "static_dielectric_constant": 8.403, "refractive_index": 1.704, "tauc_gap_ev": 6.156, "bulk_modulus_gpa": 88.871, "shear_modulus_gpa": 46.472, "electronic_dielectric_constant": 2.855, "hse06_gap_between_levels_at_gamma_ev": 5.615, "failures": [], "structure_from_the_learned_potential": {"cubic_cell_side_angstrom": 10.557, "positions_angstrom": {"Al": [[6.581, 3.337, 9.784], [10.148, 4.483, 6.342], [2.038, 6.097, 9.93], [0.122, 1.719, 1.783], [9.347, 9.016, 6.016], [8.153, 2.086, 6.015], [4.617, 6.246, 5.416], [4.488, 4.861, 3.062], [1.305, 3.08, 8.893], [6.491, 2.822, 2.28], [6.075, 9.019, 9.677], [10.082, 8.077, 9.139], [8.803, 3.851, 1.638], [0.187, 2.509, 4.147], [9.957, 6.661, 4.425], [1.889, 5.083, 3.724], [3.468, 8.926, 6.363], [6.656, 8.008, 6.461], [1.062, 4.32, 1.129], [10.419, 6.662, 1.649], [7.402, 4.607, 4.684], [5.268, 3.641, 6.81]], "Hf": [[9.131, 1.02, 9.812], [1.091, 10.092, 4.264], [1.135, 0.356, 7.678], [5.379, 6.309, 8.71], [3.233, 2.169, 1.831], [4.334, 1.216, 8.971]], "O": [[4.995, 5.76, 1.694], [6.07, 7.505, 0.017], [0.037, 1.883, 8.743], [2.142, 9.489, 0.171], [9.337, 2.38, 0.735], [4.972, 7.952, 5.768], [1.003, 6.921, 8.75], [8.348, 1.191, 7.512], [4.81, 5.379, 6.96], [3.002, 10.067, 7.675], [8.958, 7.068, 2.821], [7.228, 6.463, 7.143], [6.958, 4.993, 9.118], [1.608, 1.503, 5.951], [1.53, 4.42, 9.904], [2.484, 7.513, 6.691], [1.423, 1.394, 3.224], [10.504, 3.457, 2.626], [4.077, 8.23, 1.532], [10.342, 8.371, 4.704], [2.615, 4.22, 2.343], [8.267, 9.609, 2.988], [6.886, 3.405, 6.0], [0.562, 5.974, 5.99], [10.178, 7.986, 7.223], [7.745, 7.959, 4.95], [5.822, 5.372, 4.392], [5.721, 0.376, 7.693], [10.393, 0.189, 0.835], [9.257, 4.725, 7.819], [9.813, 5.123, 0.97], [3.688, 6.281, 9.526], [1.492, 2.448, 0.811], [0.594, 6.105, 3.291], [8.709, 7.003, 9.225], [3.791, 3.072, 6.079], [9.621, 1.187, 3.332], [7.563, 9.916, 9.36], [7.031, 1.194, 2.317], [1.484, 3.708, 4.769], [7.323, 1.811, 9.669], [10.354, 8.128, 0.438], [4.361, 2.147, 0.195], [5.676, 8.217, 8.151], [10.37, 9.865, 8.923], [10.478, 10.386, 6.078], [1.498, 6.219, 1.006], [3.57, 0.226, 1.99], [4.685, 10.002, 10.224], [5.288, 3.052, 8.481], [9.669, 2.894, 5.565], [2.78, 9.592, 4.92], [3.404, 5.74, 4.266], [6.391, 7.81, 2.638], [4.862, 3.128, 2.845], [7.016, 3.75, 0.885], [7.628, 0.862, 4.904], [2.523, 1.851, 8.539], [7.759, 9.367, 6.874], [8.938, 5.358, 5.106], [7.765, 3.71, 3.204], [1.286, 3.792, 7.224], [1.025, 9.121, 2.513]], "Si": [[3.604, 9.623, 0.906], [7.274, 0.046, 7.859], [5.381, 7.276, 1.497], [7.809, 8.113, 3.317], [2.2, 2.99, 6.096], [1.008, 7.084, 7.09], [8.197, 5.808, 8.305], [8.07, 0.609, 3.38], [0.709, 9.386, 0.979]]}}, "structure_relaxed_by_dft": {"cubic_cell_side_angstrom": 10.541, "positions_angstrom": {"Al": [[6.547, 3.315, 9.768], [10.139, 4.475, 6.332], [2.041, 6.104, 9.921], [0.127, 1.721, 1.769], [9.324, 9.004, 6.008], [8.149, 2.083, 6.009], [4.615, 6.241, 5.407], [4.468, 4.846, 3.064], [1.308, 3.081, 8.884], [6.473, 2.818, 2.27], [6.075, 8.998, 9.67], [10.05, 8.066, 9.127], [8.787, 3.847, 1.629], [0.193, 2.507, 4.136], [9.94, 6.654, 4.425], [1.883, 5.091, 3.722], [3.478, 8.92, 6.367], [6.65, 8.003, 6.462], [1.059, 4.323, 1.125], [10.395, 6.662, 1.646], [7.389, 4.599, 4.675], [5.259, 3.638, 6.792]], "Hf": [[9.12, 1.017, 9.789], [1.086, 10.086, 4.266], [1.134, 0.366, 7.666], [5.383, 6.306, 8.7], [3.226, 2.169, 1.836], [4.329, 1.203, 8.95]], "O": [[4.986, 5.731, 1.69], [6.066, 7.484, 0.02], [0.04, 1.887, 8.721], [2.141, 9.472, 0.167], [9.316, 2.373, 0.726], [4.971, 7.945, 5.757], [0.997, 6.925, 8.748], [8.354, 1.193, 7.506], [4.804, 5.373, 6.948], [3.009, 10.061, 7.679], [8.943, 7.058, 2.815], [7.22, 6.454, 7.142], [6.937, 4.965, 9.1], [1.597, 1.5, 5.925], [1.531, 4.432, 9.882], [2.479, 7.515, 6.692], [1.433, 1.4, 3.203], [10.486, 3.448, 2.612], [4.062, 8.202, 1.529], [10.33, 8.363, 4.698], [2.612, 4.222, 2.343], [8.248, 9.591, 2.965], [6.883, 3.401, 5.993], [0.564, 5.968, 5.977], [10.141, 7.963, 7.215], [7.741, 7.955, 4.951], [5.812, 5.358, 4.383], [5.713, 0.375, 7.67], [10.381, 0.191, 0.831], [9.251, 4.706, 7.815], [9.795, 5.121, 0.962], [3.689, 6.272, 9.516], [1.492, 2.455, 0.794], [0.583, 6.096, 3.284], [8.684, 6.984, 9.229], [3.793, 3.065, 6.044], [9.622, 1.173, 3.327], [7.565, 9.89, 9.349], [7.022, 1.194, 2.314], [1.481, 3.71, 4.754], [7.288, 1.784, 9.643], [10.327, 8.119, 0.438], [4.347, 2.148, 0.19], [5.673, 8.212, 8.138], [10.353, 9.848, 8.907], [10.459, 10.371, 6.074], [1.496, 6.224, 1.011], [3.571, 0.224, 1.991], [4.688, 9.982, 10.213], [5.273, 3.038, 8.456], [9.661, 2.889, 5.554], [2.769, 9.583, 4.933], [3.397, 5.735, 4.267], [6.37, 7.789, 2.645], [4.85, 3.113, 2.854], [7.009, 3.734, 0.875], [7.628, 0.852, 4.903], [2.517, 1.852, 8.521], [7.752, 9.36, 6.87], [8.922, 5.349, 5.103], [7.752, 3.706, 3.195], [1.29, 3.789, 7.21], [1.026, 9.103, 2.515]], "Si": [[3.605, 9.604, 0.905], [7.267, 0.056, 7.854], [5.37, 7.249, 1.495], [7.791, 8.098, 3.314], [2.2, 2.987, 6.077], [1.001, 7.079, 7.085], [8.184, 5.786, 8.303], [8.063, 0.604, 3.374], [0.71, 9.369, 0.98]]}}, "run_times": ["melt and quench on the learned potential PET-MAD-S 1.6 (with VASP's single points, to correct its pressure), 6 runs (97 to 100 atoms): 6,521 to 7,112 s each on 4 vCPUs (AMD EPYC).", "r²SCAN+rVV10 relaxation in VASP, 6 runs (97 to 100 atoms): 231 to 605 s each on 16 vCPUs (AMD EPYC, Intel Xeon).", "r²SCAN response to a field in VASP, 4 runs (97 to 100 atoms): 555 to 1,516 s each on 16 vCPUs (AMD EPYC, Intel Xeon).", "r²SCAN+rVV10 force constants in VASP, 4 runs (97 to 100 atoms): 490 to 914 s each on 16 vCPUs (AMD EPYC, Intel Xeon).", "r²SCAN+rVV10 elastic constants in VASP, with no result: 1,140 s on 16 vCPUs (AMD EPYC).", "HSE06 levels in VASP, 4 runs (97 to 100 atoms): 80 to 155 s each on 16 vCPUs (AMD EPYC).", "r²SCAN optical spectrum in VASP, 4 runs (97 to 100 atoms): 446 to 584 s each on 16 vCPUs (AMD EPYC).", "r²SCAN+rVV10 elastic constants in VASP, 5 runs (97 to 100 atoms): 902 to 1,149 s each on 16 vCPUs (AMD EPYC)."]}